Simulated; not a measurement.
{"series": "On fluorinated α-Al₂O₃(0001), with 10.2 F per nm², one Al atom takes 1 of an anionic ligand in exchange for the surface's halide", "what_changes": "the ligand", "about": "These values are gathered from the members' own records, and the series may have further members that aren't given here. A pair of members is compared in the methods that have both. The methods disagree on it if two put it in opposite orders, each by more than any stated margin, and it's otherwise too close to tell if one is within that margin. Signs are counted likewise. A percentage is null where the mean size is within the margin. Agreement between methods doesn't show that they're right.", "quantities": [{"quantity": "the energy to take up the last ligand from its acid, in eV", "methods_and_checks": ["A model of a step in thermal atomic layer etching. Materials and reagents are varied systematically, so this pair needn't be a known or workable etch. Each value is the energy of its equation's right side less the left, so a large positive one is a very unfavourable step. What isn't in square brackets is a gas. Each gas is the one written molecule, though some would condense or form dimers, as those of Al and Ga do strongly. Plane-wave PAW DFT, with no zero-point terms. Learned potentials proposed the structures, r²SCAN+rVV10 converged them, and any other method is a single point on those. RPBE has no dispersion term, so can put a state that dispersion binds, as it does a large adsorbed molecule, far too high. This sort missed our check against the temperatures at which chlorosilanes and TiCl₄ begin to etch fluoride powders, which tests only an order. Over 17 cases, the energy of an atom's whole removal from one flat face in r²SCAN+rVV10 put 28 of 38 like pairs (74%) in the measured order, where the mark was 75% and chance gives 50%. Those cases rest on seven slabs, and no other ligand or sort of surface was tested. With two or more ligands on the atom, one search alone can miss a far lower form. "], "members": [{"member": "Br", "note": "[surface] + HBr → [Al with 1 Br] + HF. It starts from a rebuilt surface, 0.97 eV below the prepared one in r²SCAN+rVV10, in which the Al atom has moved 5.5 Å and has 3 F and 3 O as neighbours. Its own record lists a doubt.", "r²SCAN+rVV10": 0.17, "HSE06-D3(BJ)": -0.06, "rev-vdW-DF2": 0.14, "RPBE": 0.12, "ωB97M-V": 0.15}, {"member": "CF₃COO", "note": "[surface] + CF₃COOH → [Al with 1 CF₃COO] + HF. It starts from a rebuilt surface, 0.97 eV below the prepared one in r²SCAN+rVV10, in which the Al atom has moved 5.5 Å and has 3 F and 3 O as neighbours. Its own record lists a doubt.", "r²SCAN+rVV10": -0.79, "HSE06-D3(BJ)": -0.87, "rev-vdW-DF2": -0.7, "RPBE": -0.45, "ωB97M-V": -0.8}, {"member": "CH₃", "note": "[surface] + CH₄ → [Al with 1 CH₃] + HF. It starts from a rebuilt surface, 0.97 eV below the prepared one in r²SCAN+rVV10, in which the Al atom has moved 5.5 Å and has 3 F and 3 O as neighbours. With 1 CH₃, 1 of the surface's own F has gone to a new site, and that state's energy includes this, on which the methods can differ much. By a learned potential, the surface with 1 CH₃ on its Al atom and 1 F fewer is metastable by about 0.3 eV. Its own record lists a doubt.", "r²SCAN+rVV10": 2.25, "HSE06-D3(BJ)": 1.96, "rev-vdW-DF2": 2.0, "RPBE": 1.78, "ωB97M-V": 2.16}, {"member": "CH₃COO", "note": "[surface] + CH₃COOH → [Al with 1 CH₃COO] + HF. It starts from a rebuilt surface, 0.97 eV below the prepared one in r²SCAN+rVV10, in which the Al atom has moved 5.5 Å and has 3 F and 3 O as neighbours. Its own record lists a doubt.", "r²SCAN+rVV10": -1.16, "HSE06-D3(BJ)": -1.24, "rev-vdW-DF2": -1.06, "RPBE": -0.8, "ωB97M-V": -1.17}, {"member": "Cl", "note": "[surface] + HCl → [Al with 1 Cl] + HF. It starts from a rebuilt surface, 0.97 eV below the prepared one in r²SCAN+rVV10, in which the Al atom has moved 5.5 Å and has 3 F and 3 O as neighbours. Its own record lists a doubt.", "r²SCAN+rVV10": 0.22, "HSE06-D3(BJ)": 0.06, "rev-vdW-DF2": 0.19, "RPBE": 0.16, "ωB97M-V": 0.22}, {"member": "C₂H₅", "note": "[surface] + C₂H₆ → [Al with 1 C₂H₅] + HF. It starts from a rebuilt surface, 0.97 eV below the prepared one in r²SCAN+rVV10, in which the Al atom has moved 5.5 Å and has 3 F and 3 O as neighbours. With 1 C₂H₅, 1 of the surface's own F has gone to a new site, and that state's energy includes this, on which the methods can differ much. By a learned potential, the surface with 1 C₂H₅ on its Al atom and 1 F fewer is metastable by about 0.2 eV. Its own record lists a doubt.", "r²SCAN+rVV10": 2.21, "HSE06-D3(BJ)": 1.92, "rev-vdW-DF2": 1.97, "RPBE": 1.99, "ωB97M-V": 2.1}, {"member": "H", "note": "[surface] + H₂ → [Al with 1 H] + HF. It starts from a rebuilt surface, 0.97 eV below the prepared one in r²SCAN+rVV10, in which the Al atom has moved 5.5 Å and has 3 F and 3 O as neighbours. With 1 H, 1 of the surface's own F has gone to a new site, and that state's energy includes this, on which the methods can differ much. By a learned potential, the surface with 1 H on its Al atom and 1 F fewer is metastable by about 0.2 eV. Its own record lists a doubt.", "r²SCAN+rVV10": 2.16, "HSE06-D3(BJ)": 1.86, "rev-vdW-DF2": 1.92, "RPBE": 1.54, "ωB97M-V": 2.04}, {"member": "HCOO", "note": "[surface] + HCOOH → [Al with 1 HCOO] + HF. It starts from a rebuilt surface, 0.97 eV below the prepared one in r²SCAN+rVV10, in which the Al atom has moved 5.5 Å and has 3 F and 3 O as neighbours. Its own record lists a doubt.", "r²SCAN+rVV10": -0.94, "HSE06-D3(BJ)": -1.01, "rev-vdW-DF2": -0.85, "RPBE": -0.64, "ωB97M-V": -0.96}, {"member": "I", "note": "[surface] + HI → [Al with 1 I] + HF. It starts from a rebuilt surface, 0.97 eV below the prepared one in r²SCAN+rVV10, in which the Al atom has moved 5.5 Å and has 3 F and 3 O as neighbours. Its own record lists a doubt.", "r²SCAN+rVV10": 0.21, "HSE06-D3(BJ)": -0.1, "rev-vdW-DF2": 0.17, "RPBE": 0.18, "ωB97M-V": 0.19}, {"member": "Me₂amd", "note": "[surface] + H(Me₂amd) → [Al with 1 Me₂amd] + HF. It starts from a rebuilt surface, 0.97 eV below the prepared one in r²SCAN+rVV10, in which the Al atom has moved 5.5 Å and has 3 F and 3 O as neighbours. Me₂amd is N,N'-dimethylacetamidinate. Its own record lists a doubt.", "r²SCAN+rVV10": -1.33, "HSE06-D3(BJ)": -1.48, "rev-vdW-DF2": -1.23, "RPBE": -0.55, "ωB97M-V": -1.4}, {"member": "NH₂", "note": "[surface] + NH₃ → [Al with 1 NH₂] + HF. It starts from a rebuilt surface, 0.97 eV below the prepared one in r²SCAN+rVV10, in which the Al atom has moved 5.5 Å and has 3 F and 3 O as neighbours. Its own record lists a doubt.", "r²SCAN+rVV10": 0.09, "HSE06-D3(BJ)": -0.06, "rev-vdW-DF2": 0.03, "RPBE": 0.13, "ωB97M-V": 0.04}, {"member": "NMe₂", "note": "[surface] + HNMe₂ → [Al with 1 NMe₂] + HF. It starts from a rebuilt surface, 0.97 eV below the prepared one in r²SCAN+rVV10, in which the Al atom has moved 5.5 Å and has 3 F and 3 O as neighbours. NMe₂ is dimethylamide. Its own record lists a doubt.", "r²SCAN+rVV10": -0.09, "HSE06-D3(BJ)": -0.25, "rev-vdW-DF2": -0.13, "RPBE": 0.35, "ωB97M-V": -0.18}, {"member": "OCH₃", "note": "[surface] + CH₃OH → [Al with 1 OCH₃] + HF. It starts from a rebuilt surface, 0.97 eV below the prepared one in r²SCAN+rVV10, in which the Al atom has moved 5.5 Å and has 3 F and 3 O as neighbours. Its own record lists a doubt.", "r²SCAN+rVV10": -0.3, "rev-vdW-DF2": -0.33, "RPBE": -0.08, "ωB97M-V": -0.36}, {"member": "OH", "note": "[surface] + H₂O → [Al with 1 OH] + HF. It starts from a rebuilt surface, 0.97 eV below the prepared one in r²SCAN+rVV10, in which the Al atom has moved 5.5 Å and has 3 F and 3 O as neighbours. Its own record lists a doubt.", "r²SCAN+rVV10": -0.14, "HSE06-D3(BJ)": -0.2, "rev-vdW-DF2": -0.15, "RPBE": -0.05, "ωB97M-V": -0.17}, {"member": "OiPr", "note": "[surface] + iPrOH → [Al with 1 OiPr] + HF. It starts from a rebuilt surface, 0.97 eV below the prepared one in r²SCAN+rVV10, in which the Al atom has moved 5.5 Å and has 3 F and 3 O as neighbours. OiPr is isopropoxide. Its own record lists a doubt.", "r²SCAN+rVV10": -0.63, "HSE06-D3(BJ)": -0.74, "rev-vdW-DF2": -0.61, "RPBE": -0.06, "ωB97M-V": -0.71}, {"member": "SCH₃", "note": "[surface] + CH₃SH → [Al with 1 SCH₃] + HF. It starts from a rebuilt surface, 0.97 eV below the prepared one in r²SCAN+rVV10, in which the Al atom has moved 5.5 Å and has 3 F and 3 O as neighbours. Its own record lists a doubt.", "r²SCAN+rVV10": 0.13, "HSE06-D3(BJ)": -0.12, "rev-vdW-DF2": 0.1, "ωB97M-V": 0.11}, {"member": "acac", "note": "[surface] + Hacac → [Al with 1 acac] + HF. It starts from a rebuilt surface, 0.97 eV below the prepared one in r²SCAN+rVV10, in which the Al atom has moved 5.5 Å and has 3 F and 3 O as neighbours. acac is acetylacetonate. Its own record lists a doubt.", "r²SCAN+rVV10": -1.47, "HSE06-D3(BJ)": -1.59, "rev-vdW-DF2": -1.35, "RPBE": -0.76, "ωB97M-V": -1.57}, {"member": "acnac", "note": "[surface] + Hacnac → [Al with 1 acnac] + HF. It starts from a rebuilt surface, 0.97 eV below the prepared one in r²SCAN+rVV10, in which the Al atom has moved 5.5 Å and has 3 F and 3 O as neighbours. acnac is 4-iminopent-2-en-2-olate. Its own record lists a doubt.", "r²SCAN+rVV10": -1.67, "HSE06-D3(BJ)": -1.81, "rev-vdW-DF2": -1.55, "RPBE": -0.86, "ωB97M-V": -1.76}, {"member": "dmae", "note": "[surface] + Hdmae → [Al with 1 dmae] + HF. It starts from a rebuilt surface, 0.97 eV below the prepared one in r²SCAN+rVV10, in which the Al atom has moved 5.5 Å and has 3 F and 3 O as neighbours. dmae is 2-dimethylaminoethoxide. Its own record lists a doubt.", "r²SCAN+rVV10": -2.04, "HSE06-D3(BJ)": -2.14, "rev-vdW-DF2": -1.94, "RPBE": -1.05, "ωB97M-V": -2.14}, {"member": "hfac", "note": "[surface] + Hhfac → [Al with 1 hfac] + HF. It starts from a rebuilt surface, 0.97 eV below the prepared one in r²SCAN+rVV10, in which the Al atom has moved 5.5 Å and has 3 F and 3 O as neighbours. With 1 hfac, 1 of the surface's own F has gone to a new site, and that state's energy includes this, on which the methods can differ much. hfac is hexafluoroacetylacetonate. Its own record lists a doubt.", "r²SCAN+rVV10": -0.87, "HSE06-D3(BJ)": -0.85, "rev-vdW-DF2": -0.68, "RPBE": 0.12, "ωB97M-V": -0.92}]}, {"quantity": "the energy for the atom to leave with its ligands, in eV", "methods_and_checks": ["A model of a step in thermal atomic layer etching. Materials and reagents are varied systematically, so this pair needn't be a known or workable etch. Each value is the energy of its equation's right side less the left, so a large positive one is a very unfavourable step. What isn't in square brackets is a gas. Each gas is the one written molecule, though some would condense or form dimers, as those of Al and Ga do strongly. Plane-wave PAW DFT, with no zero-point terms. Learned potentials proposed the structures, r²SCAN+rVV10 converged them, and any other method is a single point on those. RPBE has no dispersion term, so can put a state that dispersion binds, as it does a large adsorbed molecule, far too high. This sort missed our check against the temperatures at which chlorosilanes and TiCl₄ begin to etch fluoride powders, which tests only an order. Over 17 cases, the energy of an atom's whole removal from one flat face in r²SCAN+rVV10 put 28 of 38 like pairs (74%) in the measured order, where the mark was 75% and chance gives 50%. Those cases rest on seven slabs, and no other ligand or sort of surface was tested. With two or more ligands on the atom, one search alone can miss a far lower form. "], "members": [{"member": "Br", "note": "[Al with 1 Br] → [vacancy] + AlF₂Br. It starts from a rebuilt surface, 0.97 eV below the prepared one in r²SCAN+rVV10, in which the Al atom has moved 5.5 Å and has 3 F and 3 O as neighbours. Its own record lists a doubt.", "r²SCAN+rVV10": 4.5, "HSE06-D3(BJ)": 4.49, "rev-vdW-DF2": 4.0, "RPBE": 2.93, "ωB97M-V": 4.36}, {"member": "CF₃COO", "note": "[Al with 1 CF₃COO] → [vacancy] + AlF₂(CF₃COO). It starts from a rebuilt surface, 0.97 eV below the prepared one in r²SCAN+rVV10, in which the Al atom has moved 5.5 Å and has 3 F and 3 O as neighbours. Its own record lists a doubt.", "r²SCAN+rVV10": 5.01, "HSE06-D3(BJ)": 4.92, "rev-vdW-DF2": 4.43, "RPBE": 3.23, "ωB97M-V": 4.89}, {"member": "CH₃", "note": "[Al with 1 CH₃] → [vacancy] + AlF₂(CH₃). It starts from a rebuilt surface, 0.97 eV below the prepared one in r²SCAN+rVV10, in which the Al atom has moved 5.5 Å and has 3 F and 3 O as neighbours. With 1 CH₃, 1 of the surface's own F has gone to a new site, and that state's energy includes this, on which the methods can differ much. By a learned potential, the surface with 1 CH₃ on its Al atom and 1 F fewer is metastable by about 0.3 eV. Its own record lists a doubt.", "r²SCAN+rVV10": 3.97, "HSE06-D3(BJ)": 3.96, "rev-vdW-DF2": 3.56, "RPBE": 2.71, "ωB97M-V": 3.83}, {"member": "CH₃COO", "note": "[Al with 1 CH₃COO] → [vacancy] + AlF₂(CH₃COO). It starts from a rebuilt surface, 0.97 eV below the prepared one in r²SCAN+rVV10, in which the Al atom has moved 5.5 Å and has 3 F and 3 O as neighbours. Its own record lists a doubt.", "r²SCAN+rVV10": 5.11, "HSE06-D3(BJ)": 5.04, "rev-vdW-DF2": 4.54, "RPBE": 3.35, "ωB97M-V": 5.0}, {"member": "Cl", "note": "[Al with 1 Cl] → [vacancy] + AlF₂Cl. It starts from a rebuilt surface, 0.97 eV below the prepared one in r²SCAN+rVV10, in which the Al atom has moved 5.5 Å and has 3 F and 3 O as neighbours. Its own record lists a doubt.", "r²SCAN+rVV10": 4.44, "HSE06-D3(BJ)": 4.38, "rev-vdW-DF2": 3.93, "RPBE": 2.89, "ωB97M-V": 4.29}, {"member": "C₂H₅", "note": "[Al with 1 C₂H₅] → [vacancy] + AlF₂(C₂H₅). It starts from a rebuilt surface, 0.97 eV below the prepared one in r²SCAN+rVV10, in which the Al atom has moved 5.5 Å and has 3 F and 3 O as neighbours. With 1 C₂H₅, 1 of the surface's own F has gone to a new site, and that state's energy includes this, on which the methods can differ much. By a learned potential, the surface with 1 C₂H₅ on its Al atom and 1 F fewer is metastable by about 0.2 eV. Its own record lists a doubt.", "r²SCAN+rVV10": 4.12, "HSE06-D3(BJ)": 4.1, "rev-vdW-DF2": 3.68, "RPBE": 2.62, "ωB97M-V": 3.99}, {"member": "H", "note": "[Al with 1 H] → [vacancy] + AlHF₂. It starts from a rebuilt surface, 0.97 eV below the prepared one in r²SCAN+rVV10, in which the Al atom has moved 5.5 Å and has 3 F and 3 O as neighbours. With 1 H, 1 of the surface's own F has gone to a new site, and that state's energy includes this, on which the methods can differ much. By a learned potential, the surface with 1 H on its Al atom and 1 F fewer is metastable by about 0.2 eV. Its own record lists a doubt.", "r²SCAN+rVV10": 3.92, "HSE06-D3(BJ)": 3.87, "rev-vdW-DF2": 3.48, "RPBE": 2.75, "ωB97M-V": 3.77}, {"member": "HCOO", "note": "[Al with 1 HCOO] → [vacancy] + AlF₂(HCOO). It starts from a rebuilt surface, 0.97 eV below the prepared one in r²SCAN+rVV10, in which the Al atom has moved 5.5 Å and has 3 F and 3 O as neighbours. Its own record lists a doubt.", "r²SCAN+rVV10": 5.04, "HSE06-D3(BJ)": 4.96, "rev-vdW-DF2": 4.47, "RPBE": 3.33, "ωB97M-V": 4.92}, {"member": "I", "note": "[Al with 1 I] → [vacancy] + AlF₂I. It starts from a rebuilt surface, 0.97 eV below the prepared one in r²SCAN+rVV10, in which the Al atom has moved 5.5 Å and has 3 F and 3 O as neighbours. Its own record lists a doubt.", "r²SCAN+rVV10": 4.57, "HSE06-D3(BJ)": 4.61, "rev-vdW-DF2": 4.06, "RPBE": 2.95, "ωB97M-V": 4.43}, {"member": "Me₂amd", "note": "[Al with 1 Me₂amd] → [vacancy] + AlF₂(Me₂amd). It starts from a rebuilt surface, 0.97 eV below the prepared one in r²SCAN+rVV10, in which the Al atom has moved 5.5 Å and has 3 F and 3 O as neighbours. Its own record lists a doubt.", "r²SCAN+rVV10": 5.37, "HSE06-D3(BJ)": 5.29, "rev-vdW-DF2": 4.76, "RPBE": 3.16, "ωB97M-V": 5.3}, {"member": "NH₂", "note": "[Al with 1 NH₂] → [vacancy] + AlF₂(NH₂). It starts from a rebuilt surface, 0.97 eV below the prepared one in r²SCAN+rVV10, in which the Al atom has moved 5.5 Å and has 3 F and 3 O as neighbours. Its own record lists a doubt.", "r²SCAN+rVV10": 5.23, "HSE06-D3(BJ)": 5.14, "rev-vdW-DF2": 4.68, "RPBE": 3.58, "ωB97M-V": 5.08}, {"member": "NMe₂", "note": "[Al with 1 NMe₂] → [vacancy] + AlF₂(NMe₂). It starts from a rebuilt surface, 0.97 eV below the prepared one in r²SCAN+rVV10, in which the Al atom has moved 5.5 Å and has 3 F and 3 O as neighbours. Its own record lists a doubt.", "r²SCAN+rVV10": 5.43, "HSE06-D3(BJ)": 5.37, "rev-vdW-DF2": 4.86, "RPBE": 3.43, "ωB97M-V": 5.35}, {"member": "OCH₃", "note": "[Al with 1 OCH₃] → [vacancy] + AlF₂(OCH₃). It starts from a rebuilt surface, 0.97 eV below the prepared one in r²SCAN+rVV10, in which the Al atom has moved 5.5 Å and has 3 F and 3 O as neighbours. Its own record lists a doubt.", "r²SCAN+rVV10": 5.24, "HSE06-D3(BJ)": 5.13, "rev-vdW-DF2": 4.68, "RPBE": 3.46, "ωB97M-V": 5.13}, {"member": "OH", "note": "[Al with 1 OH] → [vacancy] + AlF₂(OH). It starts from a rebuilt surface, 0.97 eV below the prepared one in r²SCAN+rVV10, in which the Al atom has moved 5.5 Å and has 3 F and 3 O as neighbours. Its own record lists a doubt.", "r²SCAN+rVV10": 5.05, "HSE06-D3(BJ)": 4.92, "rev-vdW-DF2": 4.47, "RPBE": 3.37, "ωB97M-V": 4.91}, {"member": "OiPr", "note": "[Al with 1 OiPr] → [vacancy] + AlF₂(OiPr). It starts from a rebuilt surface, 0.97 eV below the prepared one in r²SCAN+rVV10, in which the Al atom has moved 5.5 Å and has 3 F and 3 O as neighbours. Its own record lists a doubt.", "r²SCAN+rVV10": 5.56, "HSE06-D3(BJ)": 5.46, "rev-vdW-DF2": 4.94, "RPBE": 3.46, "ωB97M-V": 5.46}, {"member": "SCH₃", "note": "[Al with 1 SCH₃] → [vacancy] + AlF₂(SCH₃). It starts from a rebuilt surface, 0.97 eV below the prepared one in r²SCAN+rVV10, in which the Al atom has moved 5.5 Å and has 3 F and 3 O as neighbours. Its own record lists a doubt.", "r²SCAN+rVV10": 5.04, "HSE06-D3(BJ)": 5.04, "rev-vdW-DF2": 4.49, "RPBE": 3.14, "ωB97M-V": 4.92}, {"member": "acac", "note": "[Al with 1 acac] → [vacancy] + AlF₂(acac). It starts from a rebuilt surface, 0.97 eV below the prepared one in r²SCAN+rVV10, in which the Al atom has moved 5.5 Å and has 3 F and 3 O as neighbours. Its own record lists a doubt.", "r²SCAN+rVV10": 4.73, "HSE06-D3(BJ)": 4.68, "rev-vdW-DF2": 4.2, "RPBE": 2.73, "ωB97M-V": 4.66}, {"member": "acnac", "note": "[Al with 1 acnac] → [vacancy] + AlF₂(acnac). It starts from a rebuilt surface, 0.97 eV below the prepared one in r²SCAN+rVV10, in which the Al atom has moved 5.5 Å and has 3 F and 3 O as neighbours. Its own record lists a doubt.", "r²SCAN+rVV10": 5.04, "HSE06-D3(BJ)": 5.01, "rev-vdW-DF2": 4.49, "RPBE": 2.93, "ωB97M-V": 5.0}, {"member": "dmae", "note": "[Al with 1 dmae] → [vacancy] + AlF₂(dmae). It starts from a rebuilt surface, 0.97 eV below the prepared one in r²SCAN+rVV10, in which the Al atom has moved 5.5 Å and has 3 F and 3 O as neighbours. Its own record lists a doubt.", "r²SCAN+rVV10": 5.59, "HSE06-D3(BJ)": 5.55, "rev-vdW-DF2": 5.05, "RPBE": 3.4, "ωB97M-V": 5.55}, {"member": "hfac", "note": "[Al with 1 hfac] → [vacancy] + AlF₂(hfac). It starts from a rebuilt surface, 0.97 eV below the prepared one in r²SCAN+rVV10, in which the Al atom has moved 5.5 Å and has 3 F and 3 O as neighbours. With 1 hfac, 1 of the surface's own F has gone to a new site, and that state's energy includes this, on which the methods can differ much. Its own record lists a doubt.", "r²SCAN+rVV10": 4.37, "HSE06-D3(BJ)": 4.21, "rev-vdW-DF2": 3.77, "RPBE": 2.09, "ωB97M-V": 4.29}], "agreement": {"margin": 0.03, "all methods but RPBE": {"on_each_member's_sign": {"agree": 20, "disagree": 0}, "on_each_pair's_order": {"agree": 175, "disagree": 0, "too_close_to_tell": 15}}, "all methods": {"on_each_member's_sign": {"agree": 20, "disagree": 0}, "on_each_pair's_order": {"agree": 143, "disagree": 29, "too_close_to_tell": 18}}, "HSE06-D3(BJ) against r²SCAN+rVV10": {"on_each_member's_sign": {"agree": 20, "disagree": 0}, "on_each_pair's_order": {"agree": 176, "disagree": 0, "too_close_to_tell": 14}, "mean_difference": -0.06, "mean_absolute_difference_as_percent_of_the_mean_size": 1.3, "mean_absolute_difference_in_changes_between_members_as_percent_of_their_mean_size": 9.3}, "rev-vdW-DF2 against r²SCAN+rVV10": {"on_each_member's_sign": {"agree": 20, "disagree": 0}, "on_each_pair's_order": {"agree": 179, "disagree": 0, "too_close_to_tell": 11}, "mean_difference": -0.54, "mean_absolute_difference_as_percent_of_the_mean_size": 11.1, "mean_absolute_difference_in_changes_between_members_as_percent_of_their_mean_size": 10.8}, "ωB97M-V against r²SCAN+rVV10": {"on_each_member's_sign": {"agree": 20, "disagree": 0}, "on_each_pair's_order": {"agree": 176, "disagree": 0, "too_close_to_tell": 14}, "mean_difference": -0.11, "mean_absolute_difference_as_percent_of_the_mean_size": 2.3, "mean_absolute_difference_in_changes_between_members_as_percent_of_their_mean_size": 6.8}, "RPBE against r²SCAN+rVV10": {"on_each_member's_sign": {"agree": 20, "disagree": 0}, "on_each_pair's_order": {"agree": 147, "disagree": 19, "too_close_to_tell": 24}, "mean_difference": -1.79, "mean_absolute_difference_as_percent_of_the_mean_size": 36.8, "mean_absolute_difference_in_changes_between_members_as_percent_of_their_mean_size": 60.5}}}, {"quantity": "the energy of the whole removal from this site, in eV", "methods_and_checks": ["A model of a step in thermal atomic layer etching. Materials and reagents are varied systematically, so this pair needn't be a known or workable etch. Each value is the energy of its equation's right side less the left, so a large positive one is a very unfavourable step. What isn't in square brackets is a gas. Each gas is the one written molecule, though some would condense or form dimers, as those of Al and Ga do strongly. Plane-wave PAW DFT, with no zero-point terms. Learned potentials proposed the structures, r²SCAN+rVV10 converged them, and any other method is a single point on those. RPBE has no dispersion term, so can put a state that dispersion binds, as it does a large adsorbed molecule, far too high. This sort missed our check against the temperatures at which chlorosilanes and TiCl₄ begin to etch fluoride powders, which tests only an order. Over 17 cases, the energy of an atom's whole removal from one flat face in r²SCAN+rVV10 put 28 of 38 like pairs (74%) in the measured order, where the mark was 75% and chance gives 50%. Those cases rest on seven slabs, and no other ligand or sort of surface was tested. With two or more ligands on the atom, one search alone can miss a far lower form. "], "members": [{"member": "Br", "note": "[surface] + HBr → [vacancy] + AlF₂Br + HF. It starts from a rebuilt surface, 0.97 eV below the prepared one in r²SCAN+rVV10, in which the Al atom has moved 5.5 Å and has 3 F and 3 O as neighbours. Its own record lists a doubt.", "r²SCAN+rVV10": 4.67, "HSE06-D3(BJ)": 4.43, "rev-vdW-DF2": 4.13, "RPBE": 3.05, "ωB97M-V": 4.51}, {"member": "CF₃COO", "note": "[surface] + CF₃COOH → [vacancy] + AlF₂(CF₃COO) + HF. It starts from a rebuilt surface, 0.97 eV below the prepared one in r²SCAN+rVV10, in which the Al atom has moved 5.5 Å and has 3 F and 3 O as neighbours. Its own record lists a doubt.", "r²SCAN+rVV10": 4.22, "HSE06-D3(BJ)": 4.06, "rev-vdW-DF2": 3.73, "RPBE": 2.79, "ωB97M-V": 4.09}, {"member": "CH₃", "note": "[surface] + CH₄ → [vacancy] + AlF₂(CH₃) + HF. It starts from a rebuilt surface, 0.97 eV below the prepared one in r²SCAN+rVV10, in which the Al atom has moved 5.5 Å and has 3 F and 3 O as neighbours. Its own record lists a doubt.", "r²SCAN+rVV10": 6.22, "HSE06-D3(BJ)": 5.92, "rev-vdW-DF2": 5.56, "RPBE": 4.49, "ωB97M-V": 5.99}, {"member": "CH₃COO", "note": "[surface] + CH₃COOH → [vacancy] + AlF₂(CH₃COO) + HF. It starts from a rebuilt surface, 0.97 eV below the prepared one in r²SCAN+rVV10, in which the Al atom has moved 5.5 Å and has 3 F and 3 O as neighbours. Its own record lists a doubt.", "r²SCAN+rVV10": 3.95, "HSE06-D3(BJ)": 3.79, "rev-vdW-DF2": 3.48, "RPBE": 2.55, "ωB97M-V": 3.82}, {"member": "Cl", "note": "[surface] + HCl → [vacancy] + AlF₂Cl + HF. It starts from a rebuilt surface, 0.97 eV below the prepared one in r²SCAN+rVV10, in which the Al atom has moved 5.5 Å and has 3 F and 3 O as neighbours. Its own record lists a doubt.", "r²SCAN+rVV10": 4.67, "HSE06-D3(BJ)": 4.44, "rev-vdW-DF2": 4.12, "RPBE": 3.06, "ωB97M-V": 4.51}, {"member": "C₂H₅", "note": "[surface] + C₂H₆ → [vacancy] + AlF₂(C₂H₅) + HF. It starts from a rebuilt surface, 0.97 eV below the prepared one in r²SCAN+rVV10, in which the Al atom has moved 5.5 Å and has 3 F and 3 O as neighbours. Its own record lists a doubt.", "r²SCAN+rVV10": 6.32, "HSE06-D3(BJ)": 6.02, "rev-vdW-DF2": 5.65, "RPBE": 4.61, "ωB97M-V": 6.1}, {"member": "H", "note": "[surface] + H₂ → [vacancy] + AlHF₂ + HF. It starts from a rebuilt surface, 0.97 eV below the prepared one in r²SCAN+rVV10, in which the Al atom has moved 5.5 Å and has 3 F and 3 O as neighbours. Its own record lists a doubt.", "r²SCAN+rVV10": 6.08, "HSE06-D3(BJ)": 5.73, "rev-vdW-DF2": 5.4, "RPBE": 4.29, "ωB97M-V": 5.81}, {"member": "HCOO", "note": "[surface] + HCOOH → [vacancy] + AlF₂(HCOO) + HF. It starts from a rebuilt surface, 0.97 eV below the prepared one in r²SCAN+rVV10, in which the Al atom has moved 5.5 Å and has 3 F and 3 O as neighbours. Its own record lists a doubt.", "r²SCAN+rVV10": 4.1, "HSE06-D3(BJ)": 3.94, "rev-vdW-DF2": 3.63, "RPBE": 2.69, "ωB97M-V": 3.96}, {"member": "I", "note": "[surface] + HI → [vacancy] + AlF₂I + HF. It starts from a rebuilt surface, 0.97 eV below the prepared one in r²SCAN+rVV10, in which the Al atom has moved 5.5 Å and has 3 F and 3 O as neighbours. Its own record lists a doubt.", "r²SCAN+rVV10": 4.77, "HSE06-D3(BJ)": 4.5, "rev-vdW-DF2": 4.23, "RPBE": 3.13, "ωB97M-V": 4.62}, {"member": "Me₂amd", "note": "[surface] + H(Me₂amd) → [vacancy] + AlF₂(Me₂amd) + HF. It starts from a rebuilt surface, 0.97 eV below the prepared one in r²SCAN+rVV10, in which the Al atom has moved 5.5 Å and has 3 F and 3 O as neighbours. Its own record lists a doubt.", "r²SCAN+rVV10": 4.04, "HSE06-D3(BJ)": 3.81, "rev-vdW-DF2": 3.53, "RPBE": 2.61, "ωB97M-V": 3.91}, {"member": "NH₂", "note": "[surface] + NH₃ → [vacancy] + AlF₂(NH₂) + HF. It starts from a rebuilt surface, 0.97 eV below the prepared one in r²SCAN+rVV10, in which the Al atom has moved 5.5 Å and has 3 F and 3 O as neighbours. Its own record lists a doubt.", "r²SCAN+rVV10": 5.32, "HSE06-D3(BJ)": 5.08, "rev-vdW-DF2": 4.71, "RPBE": 3.71, "ωB97M-V": 5.12}, {"member": "NMe₂", "note": "[surface] + HNMe₂ → [vacancy] + AlF₂(NMe₂) + HF. It starts from a rebuilt surface, 0.97 eV below the prepared one in r²SCAN+rVV10, in which the Al atom has moved 5.5 Å and has 3 F and 3 O as neighbours. Its own record lists a doubt.", "r²SCAN+rVV10": 5.35, "HSE06-D3(BJ)": 5.12, "rev-vdW-DF2": 4.73, "RPBE": 3.78, "ωB97M-V": 5.17}, {"member": "OCH₃", "note": "[surface] + CH₃OH → [vacancy] + AlF₂(OCH₃) + HF. It starts from a rebuilt surface, 0.97 eV below the prepared one in r²SCAN+rVV10, in which the Al atom has moved 5.5 Å and has 3 F and 3 O as neighbours. Its own record lists a doubt.", "r²SCAN+rVV10": 4.94, "HSE06-D3(BJ)": 4.74, "rev-vdW-DF2": 4.35, "RPBE": 3.37, "ωB97M-V": 4.76}, {"member": "OH", "note": "[surface] + H₂O → [vacancy] + AlF₂(OH) + HF. It starts from a rebuilt surface, 0.97 eV below the prepared one in r²SCAN+rVV10, in which the Al atom has moved 5.5 Å and has 3 F and 3 O as neighbours. Its own record lists a doubt.", "r²SCAN+rVV10": 4.91, "HSE06-D3(BJ)": 4.72, "rev-vdW-DF2": 4.33, "RPBE": 3.32, "ωB97M-V": 4.74}, {"member": "OiPr", "note": "[surface] + iPrOH → [vacancy] + AlF₂(OiPr) + HF. It starts from a rebuilt surface, 0.97 eV below the prepared one in r²SCAN+rVV10, in which the Al atom has moved 5.5 Å and has 3 F and 3 O as neighbours. Its own record lists a doubt.", "r²SCAN+rVV10": 4.92, "HSE06-D3(BJ)": 4.72, "rev-vdW-DF2": 4.34, "RPBE": 3.39, "ωB97M-V": 4.75}, {"member": "SCH₃", "note": "[surface] + CH₃SH → [vacancy] + AlF₂(SCH₃) + HF. It starts from a rebuilt surface, 0.97 eV below the prepared one in r²SCAN+rVV10, in which the Al atom has moved 5.5 Å and has 3 F and 3 O as neighbours. Its own record lists a doubt.", "r²SCAN+rVV10": 5.17, "HSE06-D3(BJ)": 4.92, "rev-vdW-DF2": 4.59, "RPBE": 3.54, "ωB97M-V": 5.03}, {"member": "acac", "note": "[surface] + Hacac → [vacancy] + AlF₂(acac) + HF. It starts from a rebuilt surface, 0.97 eV below the prepared one in r²SCAN+rVV10, in which the Al atom has moved 5.5 Å and has 3 F and 3 O as neighbours. Its own record lists a doubt.", "r²SCAN+rVV10": 3.26, "HSE06-D3(BJ)": 3.09, "rev-vdW-DF2": 2.85, "RPBE": 1.97, "ωB97M-V": 3.09}, {"member": "acnac", "note": "[surface] + Hacnac → [vacancy] + AlF₂(acnac) + HF. It starts from a rebuilt surface, 0.97 eV below the prepared one in r²SCAN+rVV10, in which the Al atom has moved 5.5 Å and has 3 F and 3 O as neighbours. Its own record lists a doubt.", "r²SCAN+rVV10": 3.37, "HSE06-D3(BJ)": 3.19, "rev-vdW-DF2": 2.94, "RPBE": 2.07, "ωB97M-V": 3.23}, {"member": "dmae", "note": "[surface] + Hdmae → [vacancy] + AlF₂(dmae) + HF. It starts from a rebuilt surface, 0.97 eV below the prepared one in r²SCAN+rVV10, in which the Al atom has moved 5.5 Å and has 3 F and 3 O as neighbours. Its own record lists a doubt.", "r²SCAN+rVV10": 3.55, "HSE06-D3(BJ)": 3.41, "rev-vdW-DF2": 3.11, "RPBE": 2.35, "ωB97M-V": 3.41}, {"member": "hfac", "note": "[surface] + Hhfac → [vacancy] + AlF₂(hfac) + HF. It starts from a rebuilt surface, 0.97 eV below the prepared one in r²SCAN+rVV10, in which the Al atom has moved 5.5 Å and has 3 F and 3 O as neighbours. Its own record lists a doubt.", "r²SCAN+rVV10": 3.51, "HSE06-D3(BJ)": 3.35, "rev-vdW-DF2": 3.08, "RPBE": 2.21, "ωB97M-V": 3.37}], "agreement": {"margin": 0.03, "all methods but RPBE": {"on_each_member's_sign": {"agree": 20, "disagree": 0}, "on_each_pair's_order": {"agree": 183, "disagree": 0, "too_close_to_tell": 7}}, "all methods": {"on_each_member's_sign": {"agree": 20, "disagree": 0}, "on_each_pair's_order": {"agree": 183, "disagree": 0, "too_close_to_tell": 7}}, "HSE06-D3(BJ) against r²SCAN+rVV10": {"on_each_member's_sign": {"agree": 20, "disagree": 0}, "on_each_pair's_order": {"agree": 184, "disagree": 0, "too_close_to_tell": 6}, "mean_difference": -0.218, "mean_absolute_difference_as_percent_of_the_mean_size": 4.7, "mean_absolute_difference_in_changes_between_members_as_percent_of_their_mean_size": 6.0}, "rev-vdW-DF2 against r²SCAN+rVV10": {"on_each_member's_sign": {"agree": 20, "disagree": 0}, "on_each_pair's_order": {"agree": 184, "disagree": 0, "too_close_to_tell": 6}, "mean_difference": -0.542, "mean_absolute_difference_as_percent_of_the_mean_size": 11.6, "mean_absolute_difference_in_changes_between_members_as_percent_of_their_mean_size": 9.2}, "ωB97M-V against r²SCAN+rVV10": {"on_each_member's_sign": {"agree": 20, "disagree": 0}, "on_each_pair's_order": {"agree": 185, "disagree": 0, "too_close_to_tell": 5}, "mean_difference": -0.167, "mean_absolute_difference_as_percent_of_the_mean_size": 3.6, "mean_absolute_difference_in_changes_between_members_as_percent_of_their_mean_size": 3.8}, "RPBE against r²SCAN+rVV10": {"on_each_member's_sign": {"agree": 20, "disagree": 0}, "on_each_pair's_order": {"agree": 185, "disagree": 0, "too_close_to_tell": 5}, "mean_difference": -1.52, "mean_absolute_difference_as_percent_of_the_mean_size": 32.5, "mean_absolute_difference_in_changes_between_members_as_percent_of_their_mean_size": 17.7}}}]}